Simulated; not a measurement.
{"formula": "LaCoSn5", "space_group": "P4/mmm", "property": "Bader charges", "method": {"name": "r²SCAN, with Bader's analysis of the density", "program": "our DFT code", "known_error": "In our tests on over 100 crystals, our DFT code's and VASP's mean charges of an element differed by 0.01 e in the median, and by about 0.3 e at most, in perchlorates, where our DFT code's match a calculation with all the electrons."}, "notes": ["Sites are numbered by element in the order of the structure's list, and are given only where an element's atoms differ by 0.05 e or more.", "A Bader charge is not an oxidation state: in a salt it's usually smaller, and in an alloy it also counts how the atoms share the space.", "Our own script averages the atoms' charges, and gives any maximum of the density on a bond between two like atoms of a non-metal or metalloid to those atoms.", "Electrons between the atoms, as in an electride, count as an atom's unless the density has a maximum there.", "The values leave out spin–orbit coupling.", "The remaining notes are on the crystal's structure and ground state.", "r²SCAN puts the magnetic metals Cr, Fe and Co too low in energy beside many of their compounds, so one that has been made can seem unstable, most of all where that element is among its competing phases. r²SCAN puts grey tin, the reference for Sn, about 0.1 eV per atom too far below white tin, the metal (against the real difference in Mehl et al., arXiv:2010.07168). So a metal's formation energy can be about 0.1 eV too high for each Sn atom, as our fit to measured intermetallics also finds, with a wide scatter. That changes its energy above the hull only where elemental Sn is a competing phase.", "r²SCAN can give a metal moments that are too large, or that the real one lacks, and can choose the wrong order."], "structure": {"cell": {"a": 4.642, "c": 7.865}, "sites": [["La", "1a", 0, 0, 0], ["Co", "1b", 0, 0, 0.5], ["Sn", "1c", 0.5, 0.5, 0], ["Sn", "4i", 0, 0.5, 0.313]], "relaxed_in": "r²SCAN", "starting_structure": "a calculated one from the Alexandria database"}, "values": {"mean_charges_e": {"La": 1.36, "Co": -0.27, "Sn": -0.22}, "charges_of_unlike_sites_e": {"Sn1": -0.44, "Sn2": -0.16}, "mean_basin_volumes_Å3": {"La": 22.2, "Co": 15.0, "Sn": 26.4}}, "ground_state": {"method": "r²SCAN", "program": "our DFT code", "energy_above_hull_meV_per_atom": 85, "magnetic_order": "antiferromagnetic"}, "run_times": {"this_property": ["Our DFT code, r²SCAN single point with Bader charges (14 atoms, 256 k-points, spin-polarised): 79 s on 16 vCPUs (Intel Xeon)."]}}